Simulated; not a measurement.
{"formula": "Nb2VAlB8", "space_group": "P6/mmm", "property": "Bader charges", "method": {"name": "r²SCAN, with Bader's analysis of the density", "program": "our DFT code", "known_error": "In our tests on over 100 crystals, our DFT code's and VASP's mean charges of an element differed by 0.01 e in the median, and by about 0.3 e at most, in perchlorates, where our DFT code's match a calculation with all the electrons."}, "notes": ["Sites are numbered by element in the order of the structure's list, and are given only where an element's atoms differ by 0.05 e or more.", "A Bader charge is not an oxidation state: in a salt it's usually smaller, and in an alloy it also counts how the atoms share the space.", "Our own script averages the atoms' charges, and gives any maximum of the density on a bond between two like atoms of a non-metal or metalloid to those atoms.", "Electrons between the atoms, as in an electride, count as an atom's unless the density has a maximum there."], "structure": {"cell": {"a": 3.025, "c": 13.169}, "sites": [["Nb", "2e", 0, 0, 0.2397], ["V", "1a", 0, 0, 0], ["Al", "1b", 0, 0, 0.5], ["B", "4h", "1/3", "2/3", 0.1139], ["B", "4h", "1/3", "2/3", 0.3773]], "relaxed_in": "r²SCAN", "starting_structure": "a calculated one, made by putting other elements into a structure from the Materials Project or the Crystallography Open Database and relaxing it with the learned potential PET-OMat"}, "values": {"mean_charges_e": {"Nb": 1.37, "V": 1.32, "Al": 2.35, "B": -0.8}, "charges_of_unlike_sites_e": {"B1": -0.69, "B2": -0.91}, "mean_basin_volumes_Å3": {"Nb": 11.6, "V": 8.1, "Al": 4.2, "B": 8.6}}, "ground_state": {"method": "r²SCAN", "program": "our DFT code", "energy_above_hull_meV_per_atom": 33, "magnetic_order": "none"}, "run_times": {"this_property": ["Our DFT code, r²SCAN single point with Bader charges (12 atoms, 1,024 k-points): 17 s on 4 vCPUs (AMD EPYC)."]}}